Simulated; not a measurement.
{"step": "SiH3SiH2* → SiH3* + SiH2*", "covered_by": "Si*, 15 in the cell, or 12.8 a nm²", "face": "CoSi(100)", "about": "Part of a network of reactions for the thermal atomic layer deposition of CoSi on itself. The slab was cut from the crystal at rev-vdW-DF2's lattice (a = 4.419 Å), and is 7.5 Å thick, with its lowest 50% of atoms held and Co and Si outermost. In rev-vdW-DF2 it had the lowest surface energy, by only 1 to 3%, of 29 endings of 6 low-index faces that aren't polar, each in its smallest cell, at chemical potentials midway between those of the film's equilibria with its two neighbouring solids. In rev-vdW-DF2's tests of this slab with Cl, CO and an adatom, a finer k-mesh than the energies' moved an energy of adsorption by up to 0.008 eV (0.5%), a wider cell (where the site was the same) by 0.005 eV (0.3%), and more held layers by 0.01 eV (0.7%), where the percentages are of those energies' mean size. The clean slab has no moment in rev-vdW-DF2, but r²SCAN+rVV10 has a magnetic state that is 20 meV an atom lower, which isn't used.", "method": "Plane-wave PAW DFT in our DFT code. rev-vdW-DF2 made the structures and vibrations, from starts that learned potentials proposed, and r²SCAN+rVV10, optB88-vdW and RPBE are single points on those structures. optB88-vdW is close kin to rev-vdW-DF2, so their agreement shows little. RPBE has no dispersion, so it binds large fragments too weakly, to the slab and to each other. A star marks what is adsorbed. Energies are electronic, with no zero-point energy unless they say so. PET-MAD ran with D3 dispersion. The slab is Co48Si48, with its lowest 48 atoms held, in a cell of 1.17 nm² by 27.5 Å, with a dipole correction. Its k-mesh is 2×2 shifted for structures and 3×3 for energies, which are extrapolated from a Gaussian smearing of 0.2 eV. Each energy had a search for lower electronic states. rev-vdW-DF2's also tested for a magnet, and the other methods have spin only where it found one. In a bond or a structure the slab's atoms are marked (s) and the layer's (l), and z is from the slab's highest atom under the layer alone. Atoms count as bonded within 1.22 times the sum of their covalent radii plus 0.1 Å, and hollows of different stacking aren't told apart. Wavenumbers are with the slab held still, so by the reduced mass the stretch of a bond to one of its atoms is too low, by up to about half where that atom is much the lighter. The layer is held still too, so the stretch of a heavy atom's bond to one of its light atoms can be several times too low. The layer serves as the surface. Its atoms stay near their places in the lowest arrangement found in which all touch the slab, and none of the slab's moves by over about 1.8 Å. Each energy is taken against that layer alone. Whatever the equation names is added to the whole layer. Whether such a layer would form, or last at a process's temperature, isn't tested here. Each reactant and product is at its lowest found, in a cell of its own with the whole layer.", "the_layer_alone_in_rev-vdW-DF2": {"copies_by_their_bonds": {"Si to 1 Co and 1 Si": 6, "Si to 1 Co": 6, "Si to 1 Co and 2 Si": 3}, "contacts_of_bonding_length_between_copies": {"Si–Si": 21}}, "search": "The learned potential PET-MAD began 18 scans and 40 guesses with the bonds half made, and refined the lowest. DFT tried 2 of its lowest paths, and a lower one may exist. Moves between sites are taken to be faster than the step.", "known_errors": ["Against 15 barriers of small molecules on Ru, Rh, Ir and NiAl, derived from measurements (three are those of functionals that match molecular beams, one of them RPBE), the mean absolute error was 0.41 eV (46% of the mean size) in rev-vdW-DF2, 0.50 (55%) in r²SCAN+rVV10, 0.35 (39%) in optB88-vdW and 0.16 (18%) in RPBE. On average rev-vdW-DF2 put the 7 from the gas 0.56 eV (77%) too low, the 5 splittings on the surface 0.29 eV (31%) too low and the 3 recombinations 0.28 eV (22%) too high. In rev-vdW-DF2, 29 differences between them of over 0.2 eV (0.87 on average) were 58% off, and 86% had the right sign. So rev-vdW-DF2 missed our pass mark (0.2 eV and 25%, with differences under 50% off and 85% right in sign). RPBE met it. Trends between faces are barely tested. No measured case had a halogen, a precursor or a large ligand, or was on Mo or a silicide.", "That check is of clean faces. Among spectators only two values were checked, water's binding among O on Ru and CO's barrier to burning among O on Rh (with 0.44 of a layer, against the measured 0.5), and the mean absolute error was 0.18 eV (20% of the mean size) in rev-vdW-DF2, 0.33 (37%) in r²SCAN+rVV10, 0.18 (21%) in optB88-vdW and 0.27 (30%) in RPBE. These are too few for a pass.", "A lower arrangement may exist. A fragment that is no step's reactant has seldom had such a start.", "Of 161 random states and tops on covered faces, a search twice as long from another seed found one lower by over 0.1 eV for 29 (18%), by 1.12 eV at most, and only a higher one for 25. It found one for 1 of the 2 that had none.", "In 14 random cases with no spin in the narrower cells, VASP's r²SCAN+rVV10 gave the saddles' heights over their two ends within 0.008 eV of this program's on average (1.0% of their mean size), and 0.04 eV at worst."], "outcome": "The top is a saddle that was converged on DFT's forces, with a negative curvature along its mode. DFT relaxations from its two sides gave the structures before and after it. Those could stop at 0.05 eV/Å, so either may be a shelf and no true minimum.", "top_above_the_reactants_eV": {"covered": {"rev-vdW-DF2": 0.99, "r²SCAN+rVV10": 0.97, "optB88-vdW": 1.07, "RPBE": 1.11, "range": "0.14 eV, 14% of their mean size (0.10 eV without RPBE)"}, "clean": {"rev-vdW-DF2": 0.36, "r²SCAN+rVV10": 0.31, "optB88-vdW": 0.35, "RPBE": 0.39}}, "top_above_the_products_eV": {"covered": {"rev-vdW-DF2": 1.2, "r²SCAN+rVV10": 1.24, "optB88-vdW": 1.27, "RPBE": 1.34, "range": "0.14 eV, 11% of their mean size (0.07 eV without RPBE)"}, "clean": {"rev-vdW-DF2": 0.08, "r²SCAN+rVV10": 0.15, "optB88-vdW": 0.01, "RPBE": 0.01}}, "reaction_energy_eV": {"covered": {"rev-vdW-DF2": -0.21, "r²SCAN+rVV10": -0.27, "optB88-vdW": -0.2, "RPBE": -0.22, "range": "0.07 eV, 31% of their mean size (0.07 eV without RPBE)", "signs": "agree"}, "clean": {"rev-vdW-DF2": 0.28, "r²SCAN+rVV10": 0.17, "optB88-vdW": 0.35, "RPBE": 0.38}}, "rise_of_the_top_from_the_clean_face_eV": {"rev-vdW-DF2": 2.45, "r²SCAN+rVV10": 2.86, "optB88-vdW": 2.2, "RPBE": 2.16, "range": "0.70 eV, 29% of their mean size (0.66 eV without RPBE)", "signs": "agree"}, "rates": {"about": "By transition-state theory, at kT/h over the highest in free energy of the top and the two sides, with no tunnelling, diffusion or count of equivalent paths. Where two fragments meet, a constant is per site, and is to be multiplied by both coverages. The adsorbate's atoms vibrate harmonically on a rigid slab, with imaginary modes and those under 50 cm⁻¹ raised to that, which understates the entropy of what is loosely bound. They leave out the layer's own vibrations and the entropy of its arrangements.", "°C": [200, 300, 400], "forward": {"rev-vdW-DF2_zero_point_change_to_the_top_eV": -0.02, "rev-vdW-DF2_prefactor_over_the_top_at_300_°C_per_s": "6.8e+11", "log10_rate_constant_per_s": {"rev-vdW-DF2": [1.5, 3.3, 4.6], "r²SCAN+rVV10": [1.7, 3.5, 4.7], "optB88-vdW": [0.6, 2.6, 4.0], "RPBE": [0.1, 2.2, 3.6], "range": [1.6, 1.3, 1.1], "range_without_RPBE": [1.1, 0.9, 0.7]}}, "backward": {"rev-vdW-DF2_zero_point_change_to_the_top_eV": -0.01, "rev-vdW-DF2_prefactor_over_the_top_at_300_°C_per_s": "1.8e+12", "log10_rate_constant_per_s": {"rev-vdW-DF2": [-0.4, 1.8, 3.4], "r²SCAN+rVV10": [-0.8, 1.5, 3.1], "optB88-vdW": [-1.2, 1.2, 2.8], "RPBE": [-1.9, 0.6, 2.3], "range": [1.5, 1.2, 1.1], "range_without_RPBE": [0.8, 0.6, 0.6]}}}, "in_rev-vdW-DF2": {"apart": {"SiH3SiH2*": "Si to 1 Si", "SiH2*": "Si to 2 Si", "SiH3*": "Si to 1 Si"}, "along_the_path": {"before": {"eV_against_the_top_on_the_structures_mesh": -0.99, "parting_Si1–Si4_Å": 2.36, "bonded": "Si to 1 Si"}, "top": {"eV_against_the_top_on_the_structures_mesh": 0.0, "parting_Si1–Si4_Å": 2.6, "bonded": "Si to 2 Si; Si to 1 Si"}, "after": {"eV_against_the_top_on_the_structures_mesh": -1.27, "parting_Si1–Si4_Å": 3.88, "bonded": "Si to 2 Si; Si to 1 Si"}}, "at_the_top": {"bonds_to_the_slab_Å": {"Si1–Si(l)": [2.36, 2.5], "Si4–Si(l)": [2.69]}, "own_bonds_Å": {"Si1–H2": 1.5, "Si1–H3": 1.49, "Si1–Si4": 2.6, "Si4–H5": 1.49, "Si4–H6": 1.5, "Si4–H7": 1.5}, "bader_charge_e": -0.08, "bader_charges_e": {"Si1": 1.13, "H2": -0.61, "H3": -0.62, "Si4": 1.95, "H5": -0.64, "H6": -0.64, "H7": -0.64}, "work_function_eV": {"the_layer_alone": 4.51, "with_it": 4.22}, "wavenumbers_cm-1": "124i 76 83 137 218 263 282 387 450 470 552 570 812 849 879 925 2083 2092 2110 2155 2163", "structure_Å": "Si1 0.00 0.00 3.95; H2 0.14 -1.14 4.92; H3 -0.42 1.24 4.66; Si4 2.57 -0.07 4.37; H5 2.80 -1.53 4.52; H6 2.23 0.53 5.71; H7 3.82 0.62 3.91; Si(l) -1.06 -0.59 1.93; Si(l) 1.46 0.51 1.99"}}, "run_times": ["a search for a fragment's layers with the learned potential PET-MAD (120 atoms): 4,148 s on 16 vCPUs (AMD EPYC).", "anneals by molecular dynamics, and relaxations with a learned potential, and not DFT (111 atoms): 168 s on one shared H100.", "relaxations with a learned potential, and not DFT (111 atoms): 1 s on one shared H100.", "rev-vdW-DF2 relaxation of a slab in our DFT code, 4 runs (111 atoms): 69 to 245 s each on 16 vCPUs (AMD EPYC, Intel Xeon).", "rev-vdW-DF2 single point on a slab in our DFT code, with a search for lower electronic states, 4 runs (111 to 118 atoms): 90 to 614 s each on 16 vCPUs (AMD EPYC, Intel Xeon).", "a search for a fragment's poses with the learned potential PET-MAD (118 atoms): 328 s on 16 vCPUs (AMD EPYC).", "a search for a step's saddles with the learned potential PET-MAD (118 atoms): 1,125 s on 16 vCPUs (Intel Xeon).", "rev-vdW-DF2 search for a saddle and its ends in our DFT code, with the learned potential PET-MAD choosing the steps (118 atoms): 708 s on 16 vCPUs (AMD EPYC).", "r²SCAN+rVV10 single point on a slab in our DFT code, with a search for lower electronic states, 2 runs (111 to 118 atoms): 188 to 294 s each on 16 vCPUs (AMD EPYC, Intel Xeon).", "optB88-vdW single point on a slab in our DFT code, with a search for lower electronic states, 2 runs (111 to 118 atoms): 116 to 132 s each on 16 vCPUs (AMD EPYC, Intel Xeon).", "RPBE single point on a slab in our DFT code, with a search for lower electronic states, 2 runs (111 to 118 atoms): 95 to 183 s each on 16 vCPUs (Intel Xeon).", "rev-vdW-DF2 force constants of an adsorbate by finite differences in our DFT code, 2 runs (118 atoms): 447 to 941 s each on 16 vCPUs (Intel Xeon)."]}